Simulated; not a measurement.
{"formula": "FeRh2O6", "space_group": "P-31m", "property": "plasma frequency and Fermi velocity", "method": {"name": "r²SCAN+U (U = 2.5 eV on Fe)", "program": "The DFT code and BoltzTraP2 26.3.1", "known_error": "In our tests on 28 metals, its plasma frequencies missed the measured ones by 13% in the median and were mostly too high, most of all in the magnets Fe and FeSn, at 1.7 and 2.6 times the measured."}, "notes": ["BoltzTraP2 interpolated the bands from 266 irreducible k-points. The sums over the Fermi surface are at 300 K, without spin–orbit coupling. The plasma frequency is Drude's, unscreened. All electrons are taken to have one mean free path λ, which isn't calculated. Correlations that make electrons heavier are left out.", "These figures depend on the U, and this method can leave a real Mott insulator metallic.", "These are the figures of the magnetic order that is given, and can change much with that order.", "The remaining notes are on the crystal's structure and ground state.", "r²SCAN+U can choose the wrong magnetic order, or give one to a crystal that really has none."], "caution": "The crystal's structure or ground state is in some doubt; see the notes after the results.", "structure": {"cell": {"a": 4.991, "c": 4.325}, "sites": [["Fe", "1a", 0, 0, 0], ["Rh", "2d", "1/3", "2/3", 0.5], ["O", "6k", 0.3435, 0, 0.2512]], "relaxed_in": "r²SCAN+U (U = 2.5 eV on Fe)", "starting_structure": "a calculated one from the Alexandria database"}, "values": {"plasma_frequency_eV": 1.65, "rms_fermi_velocity_1e5_m_per_s": 1.71, "resistivity_times_mean_free_path_1e-16_ohm_m2": 32.6, "lowest_plasma_frequency_eV": 1.6, "highest_plasma_frequency_eV": 1.75, "resistivity_times_mean_free_path_along_best_axis_1e-16_ohm_m2": 29.8, "resistivity_times_mean_free_path_along_worst_axis_1e-16_ohm_m2": 34.2, "spin_polarisation_of_current_percent": 100}, "ground_state": {"method": "r²SCAN+U", "program": "dft", "energy_above_hull_meV_per_atom": 137, "magnetic_order": "ferrimagnetic", "kind_of_order_is_decided_in_this_method": false}, "notes_on_the_results": {"notes": ["The plasma frequency is 1.60 eV in the ab plane and 1.75 along c, with a root mean square of 1.65.", "The resistivity times λ is 34.2 × 10⁻¹⁶ Ω m² in the ab plane and 29.8 along c, with a harmonic mean of 32.6.", "The mean plasma frequency is 1.65 eV for the majority spin and 0.01 eV for the minority spin, which add in squares. In these sums the two spins have 0.37 and 0.00 states per eV and atom. With one relaxation time, the current's spin polarisation is 100%, in favour of the majority spin.", "The remaining notes are on the crystal's structure and ground state.", "The magnetic order is undecided, since the lowest states are too close to rank with confidence.", "The Rh ions lie on a symmetry axis and, by a rough count from the net moment, may have their d level partly filled. Uniform strains that split it led to no clearly lower state, but no run started from a Jahn–Teller distortion that alternates from ion to ion. So r²SCAN+U could have missed a gap that needs such a distortion, or an order of the orbitals or charges.", "The crystal comes out as a metal with its U, which suits insulators: a U favours moments, and an order of charges or orbitals that would open a gap can be missed.", "The ground state leaves out spin–orbit coupling, which is strong on Rh, and can change or remove the moments, and with them the order and any gap."]}, "run_times": {"this_property": ["r²SCAN+U single point with band energies, 3 runs (9 atoms, 1,200 k-points, spin-polarised): from 14 s (bands at 124 k-points) to 23 s (bands at 320 k-points) on 16 vCPUs (AMD EPYC), summing to 51 s.", "BoltzTraP2, band interpolation and Boltzmann transport, 2 runs (9 atoms, 7 bands): 5 s (124 irreducible k-points) and 6 s (266 irreducible k-points) on 4 vCPUs (AMD EPYC).", "Together these used 14 vCPU-minutes."]}}